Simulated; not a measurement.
{"formula": "ScCrBr6", "space_group": "P-31c", "property": "magnetic ordering temperature, exchange couplings and magnons", "method": {"name": "r²SCAN+U+rVV10 (U = 1 eV on Cr) fit to collinear orders' energies, with a classical Monte Carlo", "program": "The DFT code and UppASD 6.0.2", "known_error": "On oxides and fluorides with a U it was mostly too low, and came within a quarter of the measured ordering temperature for 7 of 9 in our first test but only 1 of 11 in a second, where it gave 0.1 to 2 times the measured one, and it was far too high for a ferromagnetic iodide."}, "notes": ["These values belong to the calculated collinear order, which may well not be the real one, and another order would have others.", "The couplings are from the energies of collinear orders, with the relaxed crystal held. 10 runs were made, in cells of up to 32 atoms. The k-meshes have 12 to 32 points.", "The magnons are from linear spin-wave theory without anisotropy.", "The Curie–Weiss temperature is much rougher than an ordering temperature, and can have the wrong sign where couplings compete.", "A coupling's neighbours are the number of such pairs that an atom of its first site has, on average.", "With the same couplings, quantum spins S would have mean-field and Curie–Weiss temperatures (S + 1)/S times as large as these classical ones.", "With a U the couplings and magnons may still be too strong. Classical spins order too low, which can hide that in the temperature.", "The remaining notes are on the crystal's structure and ground state.", "In our tests on five chlorides and bromides, the gap in r²SCAN with a U was up to 1.5 eV too narrow.", "r²SCAN+U+rVV10 can choose the wrong magnetic order, or give one to a crystal that really has none."], "caution": "The crystal's structure or ground state is in some doubt; see the notes after the results.", "values": {"neel_temperature_K": 7.8, "mean_field_temperature_K": 11, "curie_weiss_temperature_K": 7.1, "model_keeps_the_order": true, "magnon_bandwidth_meV": 2.6, "fastest_magnon_speed_km_per_s": 0.5, "slowest_magnon_speed_km_per_s": 0.27, "mean_spins_with_what_they_induce_μB": {"Cr": 3.0}, "chief_couplings": [{"pair": "Cr–Cr", "distance_Å": 6.23, "neighbours": 2, "spins": "opposed", "J_meV": -0.07}, {"pair": "Cr–Cr", "distance_Å": 6.5, "neighbours": 6, "spins": "parallel", "J_meV": 0.38}, {"pair": "Cr–Cr", "distance_Å": 9.0, "neighbours": 6, "spins": "opposed", "J_meV": -0.05}]}, "structure": {"cell": {"a": 6.495, "c": 12.47}, "sites": [["Sc", "2c", "1/3", "2/3", 0.25], ["Cr", "2a", 0, 0, 0.25], ["Br", "12i", 0.0096, 0.3195, 0.1314]], "relaxed_in": "r²SCAN+U+rVV10 (U = 1 eV on Cr)", "starting_structure": "a calculated one, made by putting other elements into a structure from the Materials Project or the Crystallography Open Database and relaxing it with the learned potential PET-OMat"}, "ground_state": {"method": "r²SCAN+U+rVV10", "program": "dft", "energy_above_hull_meV_per_atom": 12, "magnetic_order": "antiferromagnetic", "kind_of_order_is_decided_in_this_method": false}, "notes_on_the_results": {"notes": ["They are fitted to E = −Σ J e·e over pairs of unit vectors, so a positive J favours parallel spins. There are 3 couplings, out to 9.0 Å, which take in those of longer bonds. The fit has no separate term for one bond within that reach, at 9.00 Å, so its coupling is either missing or taken in by others. The fit misses the energies by 0.00 meV per spin, where those energies span 1.8 meV per spin.", "All of one atom's couplings add up to: Cr +2.72 meV. In such a sum each counts as positive where it favours this order. In the model, parallel spins lie 0.44 meV per spin above this order, with the structure held.", "In the model this order is stable against every small turn, so no spiral, canting or other order lies lower.", "The remaining notes are on the crystal's structure and ground state.", "The magnetic order is undecided, since the lowest states are too close to rank with confidence.", "The gap depends on the order: in r²SCAN+U+rVV10 and on the same k-points, another state, with a net moment of 3.0 μB per formula unit, has a gap that is 0.10 eV narrower."]}, "run_times": {"this_property": ["r²SCAN+U+rVV10 single point, 2 runs (16 atoms, 32 k-points, spin-polarised): 25 to 29 s each on 4 vCPUs (Intel Xeon).", "r²SCAN+U+rVV10 single point, 8 runs (32 atoms, spin-polarised): from 14 s (16 k-points) to 32 s (12 k-points) on 16 vCPUs (Intel Xeon), summing to 3.0 min.", "UppASD, classical Heisenberg Monte Carlo temperature scan with the model's ground state and spin waves (2 spins and 14 couplings per cell, supercells of some thousands of spins): 18 s on 16 vCPUs (AMD EPYC).", "Together these used 57 vCPU-minutes."]}}